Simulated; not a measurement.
{"formula": "Sr2RhPuO6", "space_group": "P2_1/c", "property": "orbital make-up of the electronic states", "method": {"name": "r²SCAN+U (U = 1 eV on Pu), with Löwdin's projections of the states", "program": "dft", "known_error": "We haven't tested it with a U on an f shell, and without a U another choice of orbitals often changes a share by 10 to 60% of itself, and typically moves a centre by 0.1 eV, or by 0.3 for an early metal's d and 0.7 for a metal's p."}, "notes": ["The DFT code projects the states on free atoms' orbitals, made orthogonal by Löwdin's method, and our own script averages over energy, so counts and shares are approximate.", "A shell's centre is the mean energy of the middle 80% of its filled states, over all its element's atoms, and its marks are the means around their 10% and 90% points. Its count includes its share of the bonds, so a formally empty shell has one too.", "What a shell has below the lowest energy that is counted, as in the 2s bands of N, O and F, is left out, so its count can be short.", "Energies are from the valence-band top, and states are counted down to −12 eV. A shell may have gaps between its marks, so its centre is a mean and needn't be a level. Weight in a distant band can pull a mark far out, and the centre too.", "The U lowers the filled states of the shell that it acts on and raises the empty ones, so these figures depend on its size.", "In reality the 5f states of Pu are much changed by spin–orbit coupling and by correlation, which are left out, so their figures are only a rough guide.", "The shares of the highest filled and the lowest empty state are means over any states that are degenerate with them. Those within 0.3 eV can differ, since a flatter band nearby can outweigh that state.", "The rest of the states lies in shells that aren't named, such as most elements' outer s, or in no orbital, as between the atoms. Most metals' empty p shells aren't projected on, so their neighbours' counts and shares take in part of that weight.", "The empty d shell of Sr is projected on for the shares, and not for the counts.", "The d shells of Sr and Pu are wide enough to take in part of the neighbours' states, so their weight in the filled states can be too high.", "The remaining notes are on the crystal's structure and ground state.", "r²SCAN+U can choose the wrong magnetic order, or give one to a crystal that really has none."], "caution": "The crystal's structure or ground state is in some doubt; see the notes after the results.", "values": {"filled_shells": {"Rh 4d": {"electrons_per_atom": 7.2, "centre_eV": -2.49, "lower_mark_eV": -5.6, "upper_mark_eV": -0.3}, "Pu 6d": {"electrons_per_atom": 1.6, "centre_eV": -4.32, "lower_mark_eV": -5.7, "upper_mark_eV": -2.2}, "Pu 5f": {"electrons_per_atom": 4.8, "centre_eV": -2.33, "lower_mark_eV": -4.4, "upper_mark_eV": -0.8}, "O 2p": {"electrons_per_atom": 4.9, "centre_eV": -3.52, "lower_mark_eV": -5.4, "upper_mark_eV": -1.6}}, "shares_within_0.3_eV_of_the_valence_band_top_percent": {"Rh 4d": 55, "O 2p": 33, "Pu 5f": 8, "Sr 4d": 2, "Pu 6d": 1, "the rest": 2}, "shares_within_0.3_eV_of_the_conduction_band_bottom_percent": {"Pu 5f": 73, "O 2p": 14, "Rh 4d": 9, "Sr 4d": 1, "the rest": 3}, "shares_of_the_highest_filled_state_percent": {"Rh 4d": 59, "O 2p": 39, "Sr 4d": 1, "Pu 6d": 1, "the rest": 1}, "shares_of_the_lowest_empty_state_percent": {"Pu 5f": 77, "O 2p": 10, "Rh 4d": 8, "Sr 4d": 1, "the rest": 4}, "other_spins_edge_below_the_valence_band_top_eV": 0.1, "other_spins_edge_above_the_conduction_band_bottom_eV": 0.91, "top_and_bottom_have_opposite_spins": false}, "structure": {"cell": {"a": 5.784, "b": 5.805, "c": 9.904, "beta": 125.06}, "sites": [["Sr", "4e", 0.2376, 0.0339, 0.7472], ["Rh", "2a", 0, 0, 0], ["Pu", "2d", 0.5, 0, 0.5], ["O", "4e", 0.1685, 0.2213, 0.4601], ["O", "4e", 0.235, 0.7135, 0.4588], ["O", "4e", 0.3214, 0.0193, 0.2441]], "relaxed_in": "r²SCAN+U (U = 1 eV on Pu)", "starting_structure": "a calculated one from the Alexandria database"}, "ground_state": {"method": "r²SCAN+U", "program": "dft", "energy_above_hull_meV_per_atom": 10, "magnetic_order": "ferromagnetic"}, "notes_on_the_results": {"notes": ["The remaining notes are on the crystal's structure and ground state.", "The ground state's moments on plutonium are the spins alone, without the orbital moments that spin–orbit coupling brings. The real moments on plutonium, and their order, may be quite different, or they may vanish.", "The electrons with a U may settle in several states, and this is the lowest that a search found in this cell."]}, "run_times": {"this_property": ["r²SCAN+U single point with density of states, 2 runs (20 atoms, 100 k-points, 700-point k-mesh for the density of states, spin-polarised): 3.0 to 3.3 min each on 16 vCPUs (Intel Xeon).", "Of these, the runs added for the analysis of the shells (methods run: r²SCAN+U) used 48 vCPU-minutes.", "Of these, the runs added for the analysis of the band edges (methods run: r²SCAN+U) used 53 vCPU-minutes.", "A calculation may also rest on runs that weren't added for it."]}}